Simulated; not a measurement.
{"formula": "C10H9Br4N3Pt", "space_group": "P2_1/m", "property": "effective masses", "method": {"name": "r²SCAN+rVV10 without spin–orbit coupling or phonons, as the bare bands' conductivity masses, averaged over each edge's carriers at 300 K", "program": "The DFT code and BoltzTraP2 26.3.1", "known_error": "We have no test on crystals of molecules, whose masses depend strongly on the functional, and whose real carriers often hop as small polarons."}, "notes": ["A carrier's mass is the harmonic mean over directions.", "The distance to the next band is the least at one k-point, among the states within 0.1 eV of the edge.", "Spin–orbit coupling on its heavy atoms can change the masses markedly.", "Coordinates of k are in the reciprocal axes of the conventional cell."], "caution": "The crystal's structure or ground state is in some doubt; see the notes after the results.", "structure": {"cell": {"a": 6.662, "b": 14.237, "c": 7.822, "beta": 112.55}, "sites": [["Pt", "2e", 0.0221, 0.25, 0.3105], ["C", "4f", 0.1696, 0.1634, 0.0317], ["C", "4f", 0.2204, 0.0889, 0.9389], ["C", "4f", 0.2295, 0.0674, 0.2883], ["C", "4f", 0.2765, 0.0032, 0.0254], ["C", "4f", 0.2892, 0.5071, 0.2064], ["N", "2e", 0.1272, 0.25, 0.9479], ["N", "4f", 0.1624, 0.1501, 0.1996], ["H", "2e", 0.1293, 0.25, 0.8186], ["H", "4f", 0.2162, 0.1008, 0.8008], ["H", "4f", 0.2263, 0.0628, 0.4251], ["H", "4f", 0.3127, 0.5552, 0.9534], ["H", "4f", 0.338, 0.5728, 0.2808], ["Br", "2e", 0.3567, 0.25, 0.5972], ["Br", "2e", 0.6851, 0.25, 0.0237], ["Br", "4f", 0.1497, 0.6303, 0.5622]], "relaxed_in": "r²SCAN+rVV10", "starting_structure": "a measured one from the Crystallography Open Database"}, "values": {"electron_mass_mₑ": 0.49, "electron_masses_by_direction_mₑ": {"along [101]": 0.17, "along b": 13, "at 10° from [10−1]": 19}, "electron_density_of_states_mass_mₑ": 2.5, "effective_density_of_conduction_states_at_300_K_per_cm3": 9.8e+19, "conduction_bottom_at": "zone-boundary point k = (0.5, 0, −0.5)", "distance_to_the_next_conduction_band_eV": 0.0, "hole_mass_mₑ": 2.2, "hole_masses_by_direction_mₑ": {"along b": 0.85, "at 7° from a": 9.3, "at 7° from the normal to the ab plane": 16}, "hole_density_of_states_mass_mₑ": 5.3, "effective_density_of_valence_states_at_300_K_per_cm3": 3.1e+20, "valence_top_at": "near k = (0.38, 0, −0.67)", "distance_to_the_next_valence_band_eV": 0.18}, "ground_state": {"method": "r²SCAN+rVV10", "program": "dft", "energy_above_hull_meV_per_atom": 215, "magnetic_order": "none"}, "notes_on_the_results": {"notes": ["The valence band comes within 0.02 eV of its top at the zone-boundary point k = (0.5, 0, −0.5) too.", "The remaining notes are on the crystal's structure and ground state.", "In our tests on crystals of molecules, so narrow a gap in r²SCAN+rVV10 was typically 25 to 40% narrower than HSE06's."]}, "run_times": {"this_property": ["r²SCAN+rVV10 single point with band energies, 7 runs (54 atoms, 20 k-points): from 6 s (bands at 1 k-point) to 92 s (bands at 320 k-points) on 16 vCPUs, summing to 4.8 min.", "BoltzTraP2, band interpolation and Boltzmann transport (54 atoms, 6 bands, 724 irreducible k-points): 19 s on 4 vCPUs (AMD EPYC).", "Together these used 78 vCPU-minutes."]}}